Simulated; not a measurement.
{"formula": "LaMg6Sn2", "space_group": "P4/mmm", "property": "plasma frequency and Fermi velocity", "method": {"name": "r²SCAN", "program": "The DFT code and BoltzTraP2 26.3.1", "known_error": "In our tests on 28 metals, its plasma frequencies missed the measured ones by 13% in the median and were mostly too high, most of all in the magnets Fe and FeSn, at 1.7 and 2.6 times the measured."}, "notes": ["BoltzTraP2 interpolated the bands from 1507 irreducible k-points. The sums over the Fermi surface are at 300 K, without spin–orbit coupling. The plasma frequency is Drude's, unscreened. All electrons are taken to have one mean free path λ, which isn't calculated. Correlations that make electrons heavier are left out."], "values": {"plasma_frequency_eV": 4.09, "rms_fermi_velocity_1e5_m_per_s": 6.58, "resistivity_times_mean_free_path_1e-16_ohm_m2": 21.1, "lowest_plasma_frequency_eV": 3.87, "highest_plasma_frequency_eV": 4.51, "resistivity_times_mean_free_path_along_best_axis_1e-16_ohm_m2": 18.0, "resistivity_times_mean_free_path_along_worst_axis_1e-16_ohm_m2": 23.1}, "structure": {"cell": {"a": 4.528, "c": 10.937}, "sites": [["La", "1a", 0, 0, 0], ["Mg", "1b", 0, 0, 0.5], ["Mg", "1d", 0.5, 0.5, 0.5], ["Mg", "4i", 0, 0.5, 0.2957], ["Sn", "2h", 0.5, 0.5, 0.1308]], "relaxed_in": "r²SCAN", "starting_structure": "a calculated one from the Alexandria database"}, "ground_state": {"method": "r²SCAN", "program": "dft", "energy_above_hull_meV_per_atom": 48, "magnetic_order": "none"}, "notes_on_the_results": {"notes": ["The plasma frequency is 3.87 eV in the ab plane and 4.51 along c, with a root mean square of 4.09. On their own k-mesh, these sums have 0.37 states per eV and atom at the Fermi level.", "The resistivity times λ is 23.1 × 10⁻¹⁶ Ω m² in the ab plane and 18.0 along c, with a harmonic mean of 21.1."]}, "run_times": {"this_property": ["r²SCAN single point with band energies (9 atoms, 196 k-points, bands at 42 k-points): 14 s on 4 vCPUs (AMD EPYC).", "r²SCAN single point with band energies, 8 runs (9 atoms, 196 k-points): from 8 s (bands at 105 k-points) to 29 s (bands at 1,507 k-points) on 16 vCPUs (AMD EPYC), summing to 1.7 min.", "BoltzTraP2, band interpolation and Boltzmann transport, 5 runs (9 atoms, 7 bands): from 6 s (42 irreducible k-points) to 17 s (1,507 irreducible k-points) on 4 vCPUs (AMD EPYC), summing to 50 s.", "Together these used 32 vCPU-minutes."]}}